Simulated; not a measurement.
{"formula": "CsSmS2", "space_group": "R-3m", "property": "effective masses", "method": {"name": "r²SCAN+rVV10 without spin–orbit coupling or phonons, as the bare bands' conductivity masses, averaged over each edge's carriers at 300 K", "program": "Our DFT code and BoltzTraP2 26.3.1", "known_error": "We have no test with 4f electrons in the core, and in our tests against HSE06 with spin–orbit coupling, r²SCAN's mean masses were 8% off for the electrons of 12 semiconductors and 13% off for the holes of nine, which were mostly too light."}, "notes": ["A carrier's mass is the harmonic mean over directions.", "The distance to the next band is the least at one k-point, among the states within 0.1 eV of the edge.", "Real 4f levels, which are left out, can lie within the gap, and then take the place of a band edge.", "Spin–orbit coupling splits a degenerate valence top, and can make the holes' density-of-states mass lighter.", "Coordinates of k are in the reciprocal axes of the conventional cell.", "The remaining notes are on the crystal's structure and ground state.", "Sm is calculated as trivalent, with its 4f electrons held in the core, so their moment and levels are left out. Its PAW file is pslibrary's, regenerated with an added f projector that was set by agreement with VASP.", "The gap in r²SCAN+rVV10 is usually too narrow, but the 4f levels that are left out, above all Pr's and Tb's, can really lie inside a wide gap, and make the real one narrower still."], "values": {"electron_mass_mₑ": 0.49, "electron_masses_by_direction_mₑ": {"in the ab plane": 0.45, "along c": 0.59}, "electron_density_of_states_mass_mₑ": 1.2, "effective_density_of_conduction_states_at_300_K_per_cm3": 3.3e+19, "conduction_bottom_at": "zone-boundary point k = (0, 0.5, 1)", "distance_to_the_next_conduction_band_eV": 2.22, "hole_mass_mₑ": 0.98, "hole_masses_by_direction_mₑ": {"in the ab plane": 0.71, "along c": 4.2}, "hole_density_of_states_mass_mₑ": 1.9, "effective_density_of_valence_states_at_300_K_per_cm3": 6.7e+19, "valence_top_at": "Γ", "distance_to_the_next_valence_band_eV": 0.0}, "structure": {"cell": {"a": 4.146, "c": 24.126}, "sites": [["Cs", "3a", 0, 0, 0], ["Sm", "3b", 0, 0, 0.5], ["S", "6c", 0, 0, 0.2288]], "relaxed_in": "r²SCAN+rVV10", "starting_structure": "a calculated one from the Materials Project"}, "ground_state": {"method": "r²SCAN+rVV10", "program": "our DFT code", "energy_above_hull_meV_per_atom": 0, "magnetic_order_without_4f_moments": "none"}, "notes_on_the_results": {"notes": ["Two bands meet at the valence top."]}, "run_times": {"this_property": ["Our DFT code, r²SCAN+rVV10 single point with band energies, 6 runs (4 atoms, 100 k-points): from 7 s (bands at 50 k-points) to 13 s (bands at 320 k-points) on 4 vCPUs (AMD EPYC), summing to 55 s.", "BoltzTraP2, band interpolation and Boltzmann transport (4 atoms, 4 bands, 759 irreducible k-points): 35 s on 4 vCPUs (AMD EPYC).", "Together these used 6.0 vCPU-minutes."]}}